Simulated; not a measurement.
{"formula": "Ti6ZnAl3", "space_group": "P2_1/m", "property": "altermagnetism and spin splitting", "method": {"name": "r²SCAN", "program": "dft", "known_error": "Its classing of a given order agreed with a second analysis for all 137 antiferromagnets in our tests, so it is as sure as the calculated order and structure."}, "notes": ["The remaining notes are on the crystal's structure and ground state.", "r²SCAN can give a metal moments that are too large, or that the real one lacks, and can choose the wrong order."], "structure": {"cell": {"a": 7.668, "b": 4.593, "c": 9.875, "beta": 110.49}, "sites": [["Ti", "2e", 0.0008, 0.25, 0.1676], ["Ti", "2e", 0.0049, 0.25, 0.6548], ["Ti", "2e", 0.2061, 0.25, 0.9628], ["Ti", "2e", 0.4076, 0.25, 0.769], ["Ti", "2e", 0.6071, 0.25, 0.566], ["Ti", "2e", 0.7935, 0.25, 0.3615], ["Zn", "2e", 0.5973, 0.25, 0.0648], ["Al", "2e", 0.2026, 0.25, 0.4675], ["Al", "2e", 0.3941, 0.25, 0.2658], ["Al", "2e", 0.806, 0.25, 0.8636]], "relaxed_in": "r²SCAN", "starting_structure": "a calculated one from the Alexandria database"}, "values": {"is_altermagnet": false, "largest_spin_moment_within_a_sphere_μB": 0.83}, "ground_state": {"method": "r²SCAN", "program": "dft", "energy_above_hull_meV_per_atom": 28, "magnetic_order": "antiferromagnetic"}, "notes_on_the_results": {"notes": ["In the calculated order, spins are opposed in all of the Ti2–Ti5 pairs at 2.86 Å and in all of the Ti2–Ti3 pairs at 2.89 Å. An element's sites are numbered as they come in the structure. The real crystal's pattern can be another.", "It isn't an altermagnet, since a translation takes one spin's atoms to the other's, which makes the two spins' bands the same at every k-point. None of the orders that were searched is one."]}}